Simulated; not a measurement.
{"formula": "La4ZnSe3", "space_group": "I4/mmm", "property": "electric field gradients and quadrupole couplings", "method": {"name": "r²SCAN+rVV10", "program": "dft", "known_error": "In our tests on 74 crystals, 83 quadrupole couplings of various elements lay typically 10% from the measured ones, and within 25% four times in five, though small ones can be far off."}, "notes": ["The gradients are for atoms at rest. Vzz is the tensor's principal value of largest size. A coupling is the size of eQVzz/h, for the isotope's tabulated quadrupole moment Q (Stone, IAEA, INDC(NDS)-0833, 2021). A site's number counts its element's sites in the structure's order."], "caution": "Some of these results are doubtful; see the notes after them.", "structure": {"cell": {"a": 6.113, "c": 12.249}, "sites": [["La", "4c", 0, 0.5, 0], ["La", "4e", 0, 0, 0.2523], ["Zn", "2a", 0, 0, 0], ["Se", "2b", 0, 0, 0.5], ["Se", "4d", 0, 0.5, 0.25]], "relaxed_in": "r²SCAN+rVV10", "starting_structure": "a calculated one from the Alexandria database"}, "values": {"sites": {"La1": {"Vzz_1e21_V_per_m2": -1.82, "asymmetry": 0.47, "Vzz_axis": "at right angles to c (towards a neighbouring Zn)", "isotope": "139La", "quadrupole_coupling_size_MHz": 9.09, "highest_NQR_line_MHz": 1.9}, "La2": {"Vzz_1e21_V_per_m2": -3.0, "asymmetry": 0.0, "Vzz_axis": "along c (along its bonds to Se and Zn)", "isotope": "139La", "quadrupole_coupling_size_MHz": 14.9, "highest_NQR_line_MHz": 3.2}, "Zn": {"Vzz_1e21_V_per_m2": 1.62, "asymmetry": 0.0, "isotope": "67Zn", "quadrupole_coupling_size_MHz": 4.78, "highest_NQR_line_MHz": 1.43}, "Se1": {"Vzz_1e21_V_per_m2": 4.11, "asymmetry": 0.0}, "Se2": {"Vzz_1e21_V_per_m2": -2.07, "asymmetry": 0.0}}}, "ground_state": {"method": "r²SCAN+rVV10", "program": "dft", "energy_above_hull_meV_per_atom": 14, "magnetic_order": "none"}, "notes_on_the_results": {"notes": ["At Zn, Se1 and Se2, a coarser mesh of k-points may change the gradient by up to a quarter, or by 0.04 × 10²¹ V/m² where it is small."]}, "run_times": {"this_property": ["r²SCAN+rVV10 single point with electric field gradients, 2 runs (8 atoms): 12 s (864 k-points) and 18 s (2,025 k-points) on 16 vCPUs (AMD EPYC)."]}}